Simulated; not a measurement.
{"formula": "RaAm(CO3)2F", "space_group": "R-3m", "property": "electric field gradients and quadrupole couplings", "method": {"name": "r²SCAN", "program": "dft", "known_error": "In our tests on 74 crystals, none a known magnet or with a U, 83 quadrupole couplings lay typically 10% from the measured ones, but small ones can be far off, and in four salts with nearly degenerate d orbitals Fe's Mössbauer splittings were mostly 1.6 to 3 times too large."}, "notes": ["The gradients are for atoms at rest. Vzz is the tensor's principal value of largest size. A coupling is the size of eQVzz/h, for the isotope's tabulated quadrupole moment Q (Stone, IAEA, INDC(NDS)-0833, 2021). A site's number counts its element's sites in the structure's order.", "Spin–orbit coupling is left out, which can move the gradients at and beside Am. In our tests it moved some heavy elements' by next to nothing, and Bi's in Bi₂Se₃ by over half.", "We haven't compared a gradient at Ra1 and Ra2 with measurement, so the known error doesn't cover it.", "The gradients are those of the magnetic state, whose order, uneven filling of the orbitals or slight distortion can give a site a gradient or an asymmetry that the structure's symmetry forbids. Where it makes a site's atoms differ, the largest is given. An NQR line leaves out the hyperfine field of that order, which would split it.", "The remaining notes are on the crystal's structure and ground state.", "Nearly all the compounds of Am and Ra from which the hull is built are copies of like elements' compounds, so a missing competing phase is likelier than usual.", "A partly filled 5f shell has several states in r²SCAN, and a calculation can end in one that is up to 0.1 eV per atom above the lowest, with another gap and another ranking of the magnetic orders. In our tests against measurement, r²SCAN bound trivalent americium too weakly, by about 0.8 eV for each Am atom, and tetravalent by 0.4. So it can make americium divalent where it really isn't.", "The ground state's moments on americium are the spins alone, without the orbital moments that spin–orbit coupling brings. In trivalent americium, the usual kind, the orbital moment cancels the spin, so americium may really have no moment.", "r²SCAN puts the filled 5f levels of americium too high and the empty ones too low, so the real gap may be much wider than r²SCAN's, as it was by 1.5 to 2 eV in our tests of three dioxides.", "With spin–orbit coupling a gap in r²SCAN is usually too narrow, so it needn't be nearer the real one than the gap without.", "r²SCAN can choose the wrong magnetic order, or give one to a crystal that really has none."], "caution": "Some of these results are doubtful; see the notes after them.", "values": {"sites": {"Ra1": {"Vzz_1e21_V_per_m2": 15.0, "asymmetry": 0.06}, "Ra2": {"Vzz_1e21_V_per_m2": -13.8, "asymmetry": 0.28}, "Am": {"Vzz_1e21_V_per_m2": null}, "C1": {"Vzz_1e21_V_per_m2": 2.99, "asymmetry": 0.04}, "C2": {"Vzz_1e21_V_per_m2": 3.12, "asymmetry": 0.03}, "O1": {"Vzz_1e21_V_per_m2": 10.4, "asymmetry": 0.71, "Vzz_axis": "at right angles to c (towards a neighbouring C)", "isotope": "17O", "quadrupole_coupling_size_MHz": 6.44, "highest_NQR_line_MHz": 1.79}, "O2": {"Vzz_1e21_V_per_m2": -12.0, "asymmetry": 0.96, "Vzz_axis": "at right angles to c", "isotope": "17O", "quadrupole_coupling_size_MHz": 7.43, "highest_NQR_line_MHz": 1.98}, "F": {"Vzz_1e21_V_per_m2": 1.56, "asymmetry": 0.24}}}, "structure": {"cell": {"a": 5.069, "c": 38.953}, "sites": [["Ra", "3a", 0, 0, 0], ["Ra", "3b", 0, 0, 0.5], ["Am", "6c", 0, 0, 0.2454], ["C", "6c", 0, 0, 0.1057], ["C", "6c", 0, 0, 0.3748], ["O", "18h", 0.1459, 0.8541, 0.1049], ["O", "18h", 0.1463, 0.8537, 0.3739], ["F", "6c", 0, 0, 0.1854]], "relaxed_in": "r²SCAN", "starting_structure": "a guess, made by putting other elements into another crystal's structure, with its cell estimated from like compounds, by learned potentials and a fit to DFT's volumes"}, "ground_state": {"method": "r²SCAN", "program": "dft", "energy_above_hull_meV_per_atom": 0, "magnetic_order": "ferromagnetic", "kind_of_order_is_decided_in_this_method": false}, "notes_on_the_results": {"notes": ["In 10²¹ V/m², Vzz comes out as −37.2 (asymmetry 0.10) at Am. That isn't given as a value, since the f shell may be partly filled, and this calculation can't be relied on for which of its orbitals are filled.", "By Löwdin's projections, O1's p orbital along the axis of Vzz holds 1.43 electrons, and the two across it 1.69 each on average; O2's p orbital along the axis of Vzz holds 1.80 electrons, and the two across it 1.52 each on average. These counts move charge from anions to cations, so they compare only between sites with like neighbours, and to about 0.03 electron. In our tests such counts followed large changes of a gradient, but not always those of about 10%.", "Where the asymmetry is near 1, Vzz's sign and axis say little.", "The remaining notes are on the crystal's structure and ground state.", "The magnetic order is undecided, since the lowest states are too close to rank with confidence.", "A distortion to a lower symmetry strains the crystal by up to 0.4% and shifts atoms by up to 0.04 Å, which is averaged out in the structure that is given."]}, "run_times": {"this_property": ["r²SCAN single point with electric field gradients (44 atoms, 72 k-points, spin-polarised): 3.4 min on 16 vCPUs (Intel Xeon).", "r²SCAN single point (44 atoms, 72 k-points, spin-polarised): 6.7 min on 16 vCPUs (Intel Xeon).", "Together these used 2.7 vCPU-hours."]}}